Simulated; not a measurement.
{"formula": "BaHBr", "space_group": "P4/nmm", "property": "spin–orbit splittings at the band edges", "method": {"name": "r²SCAN with spin–orbit coupling", "program": "dft", "known_error": "In our tests on 11 semiconductors with no atom heavier than tellurium, r²SCAN's split-off energies were typically 5% under the measured ones (in Carrier and Wei, arXiv:cond-mat/0403409), while its gaps are usually too narrow, and its spin splittings have had only one test against measurement (Sakano et al., arXiv:1205.3005)."}, "notes": ["The bands, and so the gap, were made self-consistent with spin–orbit coupling, with no atom moved.", "The crystal has an inversion, which with time reversal keeps every level twofold, so no band's spins are split.", "The remaining notes are on the crystal's structure and ground state.", "The gap in r²SCAN+rVV10 is typically 20 to 30% too narrow, by our tests."], "values": {"r²SCAN_gap_without_the_coupling_eV": 3.49, "r²SCAN_gap_with_the_coupling_eV": 3.47, "valence_top_at": "Z", "conduction_bottom_at": "Z", "valence_spin_splitting_meV": 0, "valence_spin_splitting_coefficient_α_eV_Å": 0, "conduction_spin_splitting_meV": 0, "conduction_spin_splitting_coefficient_α_eV_Å": 0}, "structure": {"origin_choice": 2, "cell": {"a": 4.52, "c": 7.32}, "sites": [["Ba", "2c", 0.25, 0.25, 0.1943], ["H", "2a", 0.75, 0.25, 0], ["Br", "2c", 0.25, 0.25, 0.6568]], "relaxed_in": "r²SCAN+rVV10", "starting_structure": "a measured one from the Crystallography Open Database"}, "ground_state": {"method": "r²SCAN+rVV10", "program": "dft", "energy_above_hull_meV_per_atom": 0, "magnetic_order": "none"}, "notes_on_the_results": {"notes": ["Without the coupling, neither edge is a threefold level that lies clear of the other bands, so no split-off energy is given."]}, "run_times": {"this_property": ["r²SCAN single point, 2 runs (6 atoms): 4 s (64 k-points) and 6 s (256 k-points) on 4 vCPUs (AMD EPYC).", "r²SCAN single point with band energies, 2 runs (6 atoms, 64 k-points): 5 s (bands at 18 k-points) and 6 s (bands at 63 k-points) on 4 vCPUs (AMD EPYC).", "r²SCAN+SOC single point with band energies (6 atoms, 64 k-points, with a search for the band edges over many further k-points): 6 s on 16 vCPUs (AMD EPYC).", "Together these used 3.0 vCPU-minutes."]}}